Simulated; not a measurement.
{"compound": "Al(C12H22N3)(Me)2", "formula": "C14H28AlN3", "g_per_mol": 265.4, "ligands_with_charges_guessed_from_their_bond_lengths": {"C12H22N3": "CN(C)Cc1ccc(CNC(C)(C)C)[n-]1, bound by 2 N", "Me": "[CH3-], bound by 1 C"}, "crystal": "The start is a measured structure (at 149 K, Liu et al., 2013, doi:10.1039/c3dt51133b; COD 7023289). As it's used here, it's in P2_1/c and is made of molecules, with 4 C14H28AlN3 in a primitive cell.", "method": "Plane-wave PAW DFT in VASP 6.6.1, at 520 eV, without spin–orbit coupling. rev-vdW-DF2 relaxed the crystal, with its cell and in its starting symmetry unless a mode at Γ proved clearly unstable, and the free molecule. r²SCAN-D4, r²SCAN+rVV10 and, in all but the dearest crystals, PBE0-D4 are single points on those structures. The compound is taken to stay this crystal and to evaporate whole: melting, other crystal forms, the loss of a ligand and decomposition weren't calculated, so a value doesn't show that it can be sublimed. Each molecule is in a cube that keeps it over 9 Å from its images, with a dipole correction. The crystal's k-mesh is 2×2×2 for its energies, in a primitive cell of 11.0×11.3×12.7 Å, and repeats over at least 10.5 Å for its relaxation. PBE0's exact exchange is cut off at 7 Å in both phases. No larger or smaller molecule was tried in the vapour. Its vibrations weren't calculated, so it has no vapour pressure, and the crystal's stability is untested.", "known_errors": ["In a check against measurements, rev-vdW-DF2 met our marks for enthalpies and temperatures, but missed our mark for changes between like compounds. They're mostly halides, carbonyls, cyclopentadienyls and β-diketonates, with no amide or alkoxide. Some vibrations, single points and gases' shapes were redone after its first scores.", "On 69 measured crystals the enthalpy's mean error was 13% in rev-vdW-DF2, 13% in r²SCAN-D4, 19% in r²SCAN+rVV10 and 11% in PBE0-D4, with biases of +8%, +3%, +17% and +3%. Part of that is the measurements', as two of one compound differ by 13% on average, in the 39 that have several. In rev-vdW-DF2 the change between 92 like pairs was off by 14 kJ/mol (81% of its mean size), with the right sign in 40 of the 53 changes of 10 kJ/mol or more.", "On 29, the kelvins at which a measured pressure is reached were off by 8%, 12%, 8% and 12%, in that order of methods, and the pressures by a mean 1.0, 1.6, 1.0 and 1.7 powers of ten. For the 16 metal-organics, hypothetical packings included, log10 of the calculated pressure over the measured one averaged +1.2, +1.9, +0.1 and +2.4, and 9 M(acac)3's entropies of sublimation were 12 to 20% too high, which r²SCAN+rVV10's high enthalpies offset.", "Hypothetical packings were off by 24% in 25 enthalpies and 15% in 6 temperatures, in rev-vdW-DF2. The worst temperature, ZrBr4's, was off by -44%.", "A second DFT program, our DFT code, repeated 44 early crystals' static energies on the same structures. It differed by a mean 1.5% in r²SCAN+rVV10, but was always lower in rev-vdW-DF2: by 4 to 7% for compounds with carbon, and by up to 18% for halides.", "In small crystals, 680 eV (six tested) or finer grids (five) moved the static energies by 0.6% at most. Another 3 Å on the least vacuum and the mesh's least repeat (eleven) moved them by up to 0.3%, or 2% in SbI3. A larger cell for the vibrations moved six crystals' entropies by up to 1.6%, and their lowest optical modes by up to 7%, but in 39 whose first cell had forces of over 0.04 eV/Å it moved the entropy by up to 6%, and in 17 of those a low mode by 10 to 58%. ", "For a random 30 early molecules of over 35 atoms, a longer search of the gas's shapes, from another seed, gained at most 0.6 kJ/mol (0.3% of the static energy). "], "spin": {"net_unpaired_electrons": "0", "about": "No other spin of the crystal's own molecule was calculated."}, "sublimation": [{"change": "Al(C12H22N3)(Me)2, crystal → Al(C12H22N3)(Me)2, gas", "static_energy_kJ_per_mol": {"rev-vdW-DF2": 123.7, "r²SCAN-D4": 111.9, "r²SCAN+rVV10": 125.7, "PBE0-D4": 108.2, "range": "17.5 kJ/mol, 15% of their mean size"}, "enthalpy_at_298_K_kJ_per_mol_guessed_as_2RT_less": {"rev-vdW-DF2": 118.8, "r²SCAN-D4": 107.0, "r²SCAN+rVV10": 120.8, "PBE0-D4": 103.2, "range": "17.6 kJ/mol, 16% of their mean size"}}], "parts_of_the_first_static_energy_kJ_per_mol": {"parting_the_rigid_molecules_in_rev-vdW-DF2": 136.5, "their_relaxing_in_the_gas_in_rev-vdW-DF2": -12.8, "the_D4_term_of_r²SCAN-D4": 69.1, "the_D4_term_of_PBE0-D4": 110.4}, "in_rev-vdW-DF2": {"mean_bonds_Å": {"measured": {"Al–N": 2.053, "Al–C": 1.971}, "relaxed_crystal": {"Al–N": 2.042, "Al–C": 1.989}, "gas": {"Al–N": 2.14, "Al–C": 1.986}}, "crystal": {"density_g_per_cm3": 1.122, "short_contacts_between_molecules_Å": {"C···H": 2.29, "H···H": 2.08, "C···C": 3.38, "Al···C": 4.34}, "space_group": "P2_1/c", "hall_symbol": "-P 2ybc", "cell_Å_and_degrees": [11.342, 11.022, 12.731, 90.0, 99.106, 90.0], "fractional_sites": "Al 0.2708 0.1218 0.0390; N 0.2320 0.3498 0.9922; N 0.1307 0.1697 0.0909; N 0.2016 0.9437 0.0768; C 0.9757 0.2749 0.1341; C 0.9546 0.1485 0.1495; C 0.0849 0.2840 0.0985; C 0.0527 0.0874 0.1220; C 0.3363 0.4280 0.9914; C 0.1545 0.3541 0.8881; C 0.1630 0.3870 0.0764; C 0.3403 0.8797 0.2395; C 0.2166 0.7238 0.1287; C 0.3813 0.8286 0.0563; C 0.0920 0.9577 0.1282; C 0.2843 0.8441 0.1264; C 0.4206 0.1592 0.1370; C 0.2770 0.0897 0.8860; H 0.9175 0.3501 0.1470; H 0.8797 0.1080 0.1807; H 0.3105 0.5236 0.9719; H 0.3885 0.3948 0.9312; H 0.3932 0.4261 0.0699; H 0.1188 0.4471 0.8708; H 0.0782 0.2924 0.8878; H 0.2040 0.3264 0.8245; H 0.1105 0.4709 0.0541; H 0.2281 0.4084 0.1483; H 0.3846 0.9686 0.2413; H 0.4072 0.8111 0.2708; H 0.2738 0.8827 0.2938; H 0.1458 0.7294 0.1784; H 0.2792 0.6520 0.1622; H 0.1750 0.6967 0.0479; H 0.4424 0.7551 0.0883; H 0.4347 0.9115 0.0533; H 0.3417 0.8040 0.9742; H 0.0211 0.8957 0.0908; H 0.1144 0.9300 0.2120; H 0.4026 0.1877 0.2163; H 0.4653 0.2360 0.1041; H 0.4870 0.0853 0.1495; H 0.1887 0.0957 0.8351; H 0.3137 0.9989 0.8731; H 0.3353 0.1561 0.8541; H 0.1697 0.9143 0.0002"}, "gas": {"Al(C12H22N3)(Me)2": {"search": "The learned potential OrbMol-v2 relaxed 24 shaken starts, with any groups turned, and no other isomer tried. DFT relaxed the shape that it has in the crystal's start, and the potential's lowest. They ended within 0.3 kJ/mol. It was then relaxed again from the form that DFT gave the same ligands on another metal, which lowered it by 6.6 kJ/mol.", "ligand_atoms_at_bonding_distance": "Al has 2 C and 3 N", "dipole_D": 1.38, "structure_Å": "Al 0.477 0.826 0.105; N -0.735 2.119 1.607; N -1.108 -0.146 0.366; N 0.705 -1.169 -1.211; C -3.265 -0.561 0.848; C -2.694 -1.734 0.261; C -2.257 0.393 0.884; C -1.367 -1.433 -0.017; C -0.495 1.606 2.970; C -0.441 3.558 1.559; C -2.152 1.844 1.225; C 2.830 -2.352 -0.684; C 1.693 -2.752 -2.888; C 2.732 -0.531 -2.407; C -0.197 -2.176 -0.576; C 1.981 -1.715 -1.789; C 2.102 0.674 1.234; C 0.417 2.120 -1.404; H -4.294 -0.436 1.179; H -3.199 -2.681 0.080; H 0.553 1.767 3.249; H -0.713 0.529 2.997; H -1.148 2.122 3.701; H -1.066 4.125 2.277; H -0.624 3.939 0.545; H 0.617 3.721 1.811; H -2.374 2.479 0.347; H -2.846 2.147 2.034; H 3.822 -2.605 -1.088; H 2.383 -3.283 -0.306; H 2.967 -1.661 0.159; H 1.060 -2.321 -3.680; H 1.190 -3.646 -2.489; H 2.635 -3.083 -3.352; H 3.679 -0.876 -2.850; H 2.960 0.235 -1.653; H 2.138 -0.059 -3.206; H -0.525 -2.961 -1.281; H 0.381 -2.672 0.223; H 2.051 -0.138 1.981; H 2.287 1.608 1.794; H 3.010 0.501 0.635; H -0.593 2.549 -1.535; H 0.691 1.681 -2.378; H 1.105 2.970 -1.247; H 0.178 -0.767 -2.000"}}}, "run_times": ["r²SCAN single point on a molecule, to choose its spin, in VASP (46 atoms): 64 s on 16 vCPUs (AMD EPYC).", "rev-vdW-DF2 relaxation of a crystal and its cell in VASP (184 atoms): 1,084 s on 16 vCPUs (Intel Xeon).", "single points on a crystal, up to r²SCAN+rVV10, in VASP (184 atoms): 846 s on 16 vCPUs (AMD EPYC).", "single points on a crystal, up to PBE0, in VASP (184 atoms): 3,501 s on 32 vCPUs (Intel Xeon).", "rev-vdW-DF2 single point on a molecule in its crystal's shape, in VASP (46 atoms): 108 s on 16 vCPUs (AMD EPYC).", "a search of a molecule's shapes, with the learned potential OrbMol-v2 (46 atoms): 132 s on 8 vCPUs (AMD EPYC).", "rev-vdW-DF2 relaxation of a molecule in VASP, 3 runs (46 atoms): 631 to 1,240 s each on 16 vCPUs (AMD EPYC).", "single points on a molecule, up to r²SCAN+rVV10, in VASP (46 atoms): 443 s on 16 vCPUs (AMD EPYC).", "single points on a molecule, up to PBE0, in VASP (46 atoms): 411 s on 16 vCPUs (AMD EPYC)."]}